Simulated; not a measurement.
{"formula": "Mg2Ag3", "space_group": "C2/m", "property": "relaxed structure and formation energy", "method": {"name": "r²SCAN", "program": "dft", "known_error": "On alloys and other crystals with few anions or none in our tests, it missed measured formation enthalpies by 0.05 eV per atom and volumes by 1.5% on average. Its competing phases and elements may have used any of our builds. Put on one zero, their energies agreed within 0.13 meV per atom in nine of ten, but about one magnetic run in fifty ended in another state."}, "notes": ["A learned potential took the relaxation's first steps, and DFT finished it. No distortion of lower symmetry was looked for, except any that an order of spins or orbitals brings, so the crystal may be unstable against one.", "The hull is built from a list of measured and predicted phases of these elements, in the same method. Most of those were relaxed by a learned potential and then loosely by DFT, which in a few left the potential's cell as it was.", "In our tests the cohesive energies of 22 transition metals missed by 0.4 eV per atom on average, and a compound carries its elements' errors in proportion.", "The states at the Fermi level are averaged over about 0.1 eV.", "A label such as Ag1 counts that element's sites, in the structure's order.", "The formation energy is relative to hcp Mg and fcc Ag."], "structure": {"cell": {"a": 9.191, "b": 4.074, "c": 6.518, "beta": 133.15}, "sites": [["Mg", "4i", 0.4136, 0, 0.2053], ["Ag", "2a", 0, 0, 0], ["Ag", "4i", 0.199, 0, 0.6056]], "relaxed_in": "r²SCAN", "before_relaxation": {"source": "a calculated one from the Alexandria database", "space_group": "C2/m", "cell": {"a": 9.222, "b": 4.07, "c": 6.576, "beta": 132.06}, "sites": [["Mg", "4i", 0.4136, 0, 0.2061], ["Ag", "2a", 0, 0, 0], ["Ag", "4i", 0.1993, 0, 0.6078]]}}, "values": {"formation_energy_eV_per_atom": -0.157, "energy_above_hull_meV_per_atom": 22, "cohesive_energy_eV_per_atom": 2.56, "band_gap_eV": 0.0, "states_at_fermi_level_per_eV_per_atom": 0.26, "unenhanced_sommerfeld_coefficient_mJ_per_K2_per_mol_of_atoms": 0.62, "density_g_per_cm3": 6.94, "volume_Å3_per_atom": 17.81, "magnetic_order": "none", "dimensions_of_bonding": 3, "is_polar": false, "nearest_neighbours_Å": {"Mg–Ag": 2.83}, "neighbours": {"Mg": "9 Ag at 2.83 to 3.05 Å and 3 Mg (1 at 2.99 and 2 at 3.06 Å) [cuboctahedron]", "Ag1": "6 Mg (4 at 2.83 and 2 at 3.05 Å) and 6 Ag (4 at 2.95 and 2 at 3.01 Å) [cuboctahedron]", "Ag2": "6 Mg (1 at 2.86, 4 at 2.91 and 1 at 2.94 Å) and 6 Ag (1 at 2.90, 4 at 2.95 and 1 at 3.01 Å) [cuboctahedron]"}, "lowest_mixture_of_other_formulas": [{"formula": "MgAg", "space_group": "Pm-3m", "share_of_atoms": 0.6, "formation_energy_eV_per_atom": -0.211, "structure_is_from": "the Materials Project"}, {"formula": "MgAg3", "space_group": "Cmcm", "share_of_atoms": 0.4, "formation_energy_eV_per_atom": -0.13, "structure_is_by_analogy": true}], "energy_above_that_mixture_meV_per_atom": 22}, "notes_on_the_results": {"notes": ["Another structure of this formula, one from Alexandria in space group I4/mmm, lies 10 meV per atom below the crystal. That structure has a formation energy of −0.167 eV per atom and 17.8 Å³ per atom, and is listed with 5 atoms in its primitive cell. On its own mesh of k-points, that structure's gap is zero in r²SCAN.", "No lower state came from starting with parallel spins."]}, "run_times": {"relaxation_and_ground_state": ["The learned potential PET-MAD, first guess at the structure, which DFT may not use (5 atoms): 12 s on 4 vCPUs (Intel Xeon).", "r²SCAN single point, 5 runs (5 atoms): from 7 s (360 k-points, light settings) to 15 s (1,008 k-points) on 4 vCPUs, summing to 52 s.", "r²SCAN relaxation, 2 runs (5 atoms): 5 s (486 k-points, 5 steps) and 15 s (1,008 k-points, 6 steps) on 16 vCPUs (Intel Xeon).", "r²SCAN single point with band energies (5 atoms, 500 k-points, bands at 660 k-points): 10 s on 16 vCPUs (Intel Xeon).", "Together these used 12 vCPU-minutes."]}}